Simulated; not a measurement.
{"series": "Films of W (bcc) with diffuse faces", "what_changes": "the face and the current's direction", "about": "These values are gathered from the members' own records, and the series may have further members that aren't given here. A pair of members is compared in the methods that have both. The methods disagree on it if two put it in opposite orders, each by more than any stated margin, and it's otherwise too close to tell if one is within that margin. Signs are counted likewise. A percentage is null where the mean size is within the margin. Agreement between methods doesn't show that they're right.", "quantities": [{"quantity": "the resistivity at 10 nm and 295 K, in µΩ cm", "methods_and_checks": ["Plane-wave PAW DFT, on perfect crystals, each at its functional's own 0 K lattice. Each film or square line is a flawless single crystal at 295 K, with the bulk's bands, and with walls that are assumed to scatter every electron diffusely. Grain boundaries, liners, surface states and confinement are left out, so the narrowest widths only show that model's limit. It's solved in the relaxation-time approximation, in which each state takes the transport time of the nearest patch of the Fermi surface in the bulk's full Boltzmann solution for scattering by phonons. A mean is over 192 evenly spread orientations, as for long grains in series. This model passed its lab check on elemental metals' films. With diffuse faces the main method differed from 16 measured rises in resistivity of thin single-crystal films, of 6 elemental metals and nearly all from one laboratory, by 39% on average (12 too low), where our limit for passing is 50%, and gave about half of the one magnet's. It differed from 12 less certain values by a factor of 1.5 on average. An earlier study of this model missed a stricter limit on more films. Lines are unchecked. No compound has a firm check. The indices count a conventional cell whose a, b and c are 3.17, 3.17 and 3.17 Å."], "members": [{"member": "(001), with the current along [100]", "r²SCAN": 10.7, "PBEsol": 10.0, "RPBE": 11.2, "r²SCAN with spin–orbit coupling": 12.1}, {"member": "(001), with the current at right angles to [100]", "r²SCAN": 10.7, "PBEsol": 10.0, "RPBE": 11.2, "r²SCAN with spin–orbit coupling": 12.1}, {"member": "(110), with the current along [1-11]", "r²SCAN": 7.59, "PBEsol": 7.61, "RPBE": 8.3, "r²SCAN with spin–orbit coupling": 8.2}, {"member": "(110), with the current at right angles to [1-11]", "r²SCAN": 8.14, "PBEsol": 8.07, "RPBE": 8.85, "r²SCAN with spin–orbit coupling": 8.86}, {"member": "(111), with the current along [10-1]", "r²SCAN": 9.5, "PBEsol": 9.15, "RPBE": 10.1, "r²SCAN with spin–orbit coupling": 10.8}, {"member": "(111), with the current at right angles to [10-1]", "r²SCAN": 9.5, "PBEsol": 9.15, "RPBE": 10.1, "r²SCAN with spin–orbit coupling": 10.8}], "agreement": {"margin": 0.09, "all methods": {"on_each_member's_sign": {"agree": 6, "disagree": 0}, "on_each_pair's_order": {"agree": 13, "disagree": 0, "too_close_to_tell": 2}}, "PBEsol against r²SCAN": {"on_each_member's_sign": {"agree": 6, "disagree": 0}, "on_each_pair's_order": {"agree": 13, "disagree": 0, "too_close_to_tell": 2}, "mean_difference": -0.358, "mean_absolute_difference_as_percent_of_the_mean_size": 3.9, "mean_absolute_difference_in_changes_between_members_as_percent_of_their_mean_size": 23.6}, "RPBE against r²SCAN": {"on_each_member's_sign": {"agree": 6, "disagree": 0}, "on_each_pair's_order": {"agree": 13, "disagree": 0, "too_close_to_tell": 2}, "mean_difference": 0.603, "mean_absolute_difference_as_percent_of_the_mean_size": 6.4, "mean_absolute_difference_in_changes_between_members_as_percent_of_their_mean_size": 7.2}, "r²SCAN with spin–orbit coupling against r²SCAN": {"on_each_member's_sign": {"agree": 6, "disagree": 0}, "on_each_pair's_order": {"agree": 13, "disagree": 0, "too_close_to_tell": 2}, "mean_difference": 1.12, "mean_absolute_difference_as_percent_of_the_mean_size": 12.0, "mean_absolute_difference_in_changes_between_members_as_percent_of_their_mean_size": 25.8}}}]}